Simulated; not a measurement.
{"formula": "ScRh2Bi", "space_group": "Fm-3m", "property": "plasma frequency and Fermi velocity", "method": {"name": "r²SCAN", "program": "The DFT code and BoltzTraP2 26.3.1", "known_error": "In our tests on 28 metals, its plasma frequencies missed the measured ones by 13% in the median and were mostly too high, most of all in the magnets Fe and FeSn, at 1.7 and 2.6 times the measured."}, "notes": ["BoltzTraP2 interpolated the bands from 104 irreducible k-points. The sums over the Fermi surface are at 300 K, without spin–orbit coupling. The plasma frequency is Drude's, unscreened. All electrons are taken to have one mean free path λ, which isn't calculated. Correlations that make electrons heavier are left out.", "These are the figures of the magnetic order that is given, and can change much with that order."], "caution": "The crystal's structure or ground state is in some doubt; see the notes after the results.", "structure": {"cell": {"a": 6.546}, "sites": [["Sc", "4a", 0, 0, 0], ["Rh", "8c", 0.25, 0.25, 0.25], ["Bi", "4b", 0.5, 0.5, 0.5]], "relaxed_in": "r²SCAN", "starting_structure": "a calculated one from the Alexandria database"}, "values": {"plasma_frequency_eV": 4.24, "rms_fermi_velocity_1e5_m_per_s": 2.83, "resistivity_times_mean_free_path_1e-16_ohm_m2": 10.2, "spin_polarisation_of_current_percent": 30}, "ground_state": {"method": "r²SCAN", "program": "dft", "energy_above_hull_meV_per_atom": 115, "magnetic_order": "ferromagnetic", "kind_of_order_is_decided_in_this_method": false}, "notes_on_the_results": {"notes": ["The mean plasma frequency is 3.42 eV for the majority spin and 2.51 eV for the minority spin, which add in squares. In these sums the two spins have 0.31 and 1.20 states per eV and atom, with root-mean-square velocities of 5.08 and 1.87 × 10⁵ m/s. With one relaxation time, the current's spin polarisation is 30%, in favour of the majority spin.", "The remaining notes are on the crystal's structure and ground state.", "The magnetic order is undecided, since the lowest states are too close to rank with confidence. DFT often gives a metal weak moments that the real one lacks, so this one's may not be real."]}, "run_times": {"this_property": ["r²SCAN single point with band energies, 2 runs (4 atoms, 14×14×14 k-mesh, spin-polarised): 20 s (bands at 45 k-points) and 24 s (bands at 104 k-points) on 4 vCPUs (Intel Xeon).", "r²SCAN single point with band energies (4 atoms, 14×14×14 k-mesh, bands at 320 k-points, spin-polarised): 9 s on 16 vCPUs (AMD EPYC).", "BoltzTraP2, band interpolation and Boltzmann transport, 2 runs (4 atoms, 10 bands): 7 s (45 irreducible k-points) and 8 s (104 irreducible k-points) on 4 vCPUs (AMD EPYC).", "Together these used 6.3 vCPU-minutes."]}}